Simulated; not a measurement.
{"formula": "PdAu3", "space_group": "Pm-3m", "property": "electric field gradients and quadrupole couplings", "method": {"name": "r²SCAN", "program": "dft", "known_error": "These runs use's own PAW data, which differ from the ground state's."}, "notes": ["The gradients are for atoms at rest. Vzz is the tensor's principal value of largest size. A coupling is the size of eQVzz/h, for the isotope's tabulated quadrupole moment Q (Stone, IAEA, INDC(NDS)-0833, 2021).", "Spin–orbit coupling is left out, which can move the gradients at and beside Au. In our tests it moved some heavy elements' by next to nothing, and Bi's in Bi₂Se₃ by over half."], "values": {"sites": {"Pd": {"Vzz_1e21_V_per_m2": 0.0}, "Au": {"Vzz_1e21_V_per_m2": 3.1, "asymmetry": 0.0, "Vzz_axis": "along ⟨100⟩", "isotope": "197Au", "quadrupole_coupling_size_MHz": 41.1, "highest_NQR_line_MHz": 20.5}}}, "structure": {"cell": {"a": 4.067}, "sites": [["Pd", "1a", 0, 0, 0], ["Au", "3c", 0, 0.5, 0.5]], "relaxed_in": "r²SCAN", "starting_structure": "a calculated one from the Alexandria database"}, "ground_state": {"method": "r²SCAN", "program": "dft", "energy_above_hull_meV_per_atom": 7, "magnetic_order": "none"}, "notes_on_the_results": {"notes": ["Among the atoms of Au, Vzz lies along 3 different directions.", "By Löwdin's projections in the DFT code, Au's d orbitals hold 9.76 electrons, and dxy + dx²−y² − (dxz + dyz)/2 − dz² is +0.01, with z along the axis of Vzz. These counts move charge from anions to cations, so they compare only between sites with like neighbours, and to about 0.03 electron. A positive imbalance makes Vzz more positive, but uneven p orbitals, which aren't counted, often outweigh it.", "The gradient at Au is less sure than the known error says. Those of linear gold(I) were 11 to 38% too small, and those of square-planar gold(III) up to 1.9 mm/s off, most of all where the measured one is near zero.", "The remaining notes are on the crystal's structure and ground state.", "The crystal lies 7 meV per atom above another structure of this formula, one built by analogy with a form of PdCu₃, in space group P4/mmm."]}, "run_times": {"this_property": ["r²SCAN single point with electric field gradients (4 atoms, 16,384 k-points): 42 s on 4 vCPUs (Intel Xeon).", "r²SCAN single point with electric field gradients on a coarser k-mesh as a check (4 atoms, 5,488 k-points): 20 s on 4 vCPUs (Intel Xeon).", "r²SCAN single point (4 atoms, 3,456 k-points): 16 s on 4 vCPUs (Intel Xeon).", "Together these used 5.2 vCPU-minutes."]}}